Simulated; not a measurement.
{"subject": "Diffusion of one In adatom at a close-packed step of Fe(110)", "series": ["Adatoms at a close-packed step of Fe(110), in which the adatom changes", "In adatoms at a close-packed step of metals' bcc (110) faces, in which the substrate's metal changes"], "substrate": "The cell has Fe₈₀ and one adatom, in 9.91 × 10.70 Å at 90°, and is 24.0 Å high. It was cut from the bcc crystal (a = 2.861 Å in RPBE), with close-packed rows along x, and its lowest 40 atoms are held. The slab is the vicinal (5 4 1) face, whose straight steps have no kinks and lie only four or five rows apart. In RPBE the slab's moments of over 0.3 μB are all parallel. The clean slab was relaxed in each semilocal method, also from one random shake, which found nothing lower by over 0.02 eV. No other reconstruction was tried, whatever the real face does.", "method": {"RPBE": "Plane-wave PAW in the DFT code, with a cutoff of 420 eV (the middle of a smooth one), 3 × 3 k-points centred on Γ, Gaussian smearing of 0.15 eV extrapolated to zero, and a dipole correction. Spin is collinear, with a free moment. Each site and saddle is converged to 0.03 eV/Å on DFT's own forces, and each saddle's DFT curvature along its path is negative or nearly zero, unless a doubt says otherwise. Forces had an SCF tolerance of 1e-6 eV an atom, which is looser than the default. Each energy had the default, and the program's search for lower electronic states. In a magnetic slab that search keeps the order of the slab's moments.", "r²SCAN+rVV10": "Converged in the same way at its own lattice constant (-0.2%), with a cutoff of 510 eV. RPBE's points didn't give its barriers, so it had a search of its own, from those paths.", "search": "The learned potential PET-OMat-S v1.0.0, corrected to this case's 55 RPBE points, proposed the structures. From 20 unlike places it found 4 sites and traced 6 paths between sites, and 2 exchanges with one surface atom, of which DFT followed the lowest if it came within about 0.6 eV of the hops. Every energy here is DFT's, but which sites a saddle joins, and the stability of each point in other directions, rest on that corrected potential.", "left_out": "The energies have no zero-point or thermal part, and no spin–orbit coupling. The cell is neutral, and the surface has no defects but those named."}, "known_errors": ["Against 5 measured barriers along steps, r²SCAN+rVV10's median error is 35% (0.27 eV), and against 10 measured Ehrlich–Schwoebel barriers it is 0.15 eV (120% of their mean size), with 0.68 eV the worst. PBEsol's are 39% and 136%, and RPBE's 30% and 98%. Always guessing the median measured value would err by 18% and 0.05 eV (44%), so both miss our marks. It was noticed afterwards that one measured descent probably counts from a trap at the step's brink. Counted so, r²SCAN+rVV10's median error falls to 0.10 eV (85%), which still misses. Real steps have kinks, at which descent can be easier. On flat faces, mostly of metals, r²SCAN+rVV10's barriers have a median error of 26% against 87 measurements, which misses our mark of 20%.", "Against 26 measured adsorption energies of metal atoms, nearly all on metals, r²SCAN+rVV10's median error is 26% (0.53 eV; always guessing the measured median gives 15%), and it binds too strongly in 21. That misses our mark of 10%.", "A harder search from other starts, begun on another potential, was made for 7 random cases of this sort (1 slower one had not ended, and may do worse). It changed none of 27 barriers by over 0.03 eV, and 1 more had a value in only one of the searches. Rearranged structures are only met by chance, and it met one over 0.1 eV below the usual search's lowest in none of those cases.", "In 4 random cases at steps, one more layer with a finer k-mesh and more vacuum changed barriers by a mean of 0.02 eV (4% of their mean size) and at most 0.05 eV, and adsorption energies by a mean of 0.01 eV (1% or less of their mean size) and at most 0.01 eV. It changed one case's Ehrlich–Schwoebel barriers by more, from +0.09 to -0.06 eV by a hop, and from -0.07 to -0.16 by exchange. Wider terraces weren't tried. "], "meanings": "An adsorption energy is from the clean slab and the free atom, and is negative where the atom binds. The terrace's hop runs along the step, between the first and second rows behind the edge's own. A barrier for descending counts from the lowest site at the brink, or from the terrace's if the brink has none. An Ehrlich–Schwoebel barrier is the descent's saddle less that of the terrace's hop. In an exchange the adatom takes the place of an atom of the edge, and pushes it out to the step's foot. Exchange on the terrace and along the foot isn't covered, though on some (100) faces it is the terrace's easier move.", "energies_eV": {"barrier for hopping on the terrace": {"RPBE": 0.057, "r²SCAN+rVV10": 0.12}, "barrier for hopping along the step's foot": {"RPBE": 0.098, "r²SCAN+rVV10": 0.127}, "barrier for descending by a hop": {"RPBE": 0.483, "r²SCAN+rVV10": 0.827}, "Ehrlich–Schwoebel barrier, by a hop": {"RPBE": 0.518, "r²SCAN+rVV10": 0.708}, "barrier for descending by exchange": {"RPBE": 0.423, "r²SCAN+rVV10": 0.57}, "Ehrlich–Schwoebel barrier, by exchange": {"RPBE": 0.458, "r²SCAN+rVV10": 0.45}, "energy at the step's foot, from the terrace": {"RPBE": -0.323, "r²SCAN+rVV10": -0.393}, "adsorption energy at the step's foot": {"RPBE": -2.936, "r²SCAN+rVV10": -3.763}}, "rates_per_second": {"about": "At 25, 100, 250 and 400 °C, for crossing one copy of that saddle from the site that its barrier counts from, by transition-state theory with no tunnelling or recrossing. Every method takes RPBE's prefactors, which treat the adatom alone, on a held slab, as a quantum harmonic oscillator. The prefactors haven't been checked against measurements, and an error of 0.1 eV in a barrier changes a rate 49-fold at 25 °C and 5.6-fold at 400 °C.", "hopping on the terrace": {"prefactor": "7.0e11, 7.0e11, 7.0e11, 7.0e11 (from vibrations of 0.6, 1.3 and 2.8 THz at the site, and 1.1 and 2.8 THz across the saddle)", "RPBE": "7.7e10, 1.2e11, 2.0e11, 2.6e11", "r²SCAN+rVV10": "6.6e9, 1.7e10, 4.9e10, 8.9e10"}, "hopping along the step's foot": {"prefactor": "1.2e12, 1.2e12, 1.2e12, 1.2e12 (from vibrations of 1.2, 2.7 and 3.0 THz at the site, and 2.6 and 3.0 THz across the saddle)", "RPBE": "2.7e10, 5.8e10, 1.4e11, 2.3e11", "r²SCAN+rVV10": "8.7e9, 2.4e10, 7.3e10, 1.4e11"}, "descending by a hop": {"prefactor": "6.1e11, 6.1e11, 6.1e11, 6.1e11 (from vibrations of 0.5, 1.1 and 2.9 THz at the site, and 0.8 and 3.0 THz across the saddle)", "RPBE": "4.2e3, 1.8e5, 1.4e7, 1.5e8", "r²SCAN+rVV10": "6.4e-3, 4.2e0, 6.6e3, 3.9e5"}, "descending by exchange": {"prefactor": "7.0e11, 7.0e11, 7.0e11, 7.0e11 (assumed to be that for hopping on the terrace, so these rates may be tenfold off or more)", "RPBE": "5.0e4, 1.4e6, 5.9e7, 4.8e8", "r²SCAN+rVV10": "1.6e2, 1.4e4, 2.3e6, 3.8e7"}}, "sites_and_saddles_in_RPBE": {"terrace site": {"nearest_neighbours_A": "1 Fe at 2.71, 1 Fe at 2.74, 1 Fe at 2.94, 1 Fe at 3.10", "distance_beyond_the_edge's_row_A": -3.59, "height_over_the_edge's_row_A": 2.32, "most_displaced_atom_of_the_slab": "Fe, by 0.06 Å", "adatom's_Bader_charge_e": 0.23, "adatom's_Hirshfeld_moment_muB_along_the_top_layer's": -0.07, "change_in_the_work_function_eV": -0.21, "atoms_around_the_adatom_A": "In 0.00 0.00 0.00; Fe 0.92 0.63 -2.47; Fe -0.73 -1.69 -2.02; Fe -1.55 0.61 -2.42; Fe 1.73 -1.66 -1.97; Fe 0.08 2.94 -2.78; Fe -3.20 -1.67 -1.95; Fe 3.38 0.63 -2.40"}, "saddle on the terrace": {"energy_over_the_terrace_site_eV": 0.057, "nearest_neighbours_A": "1 Fe at 2.68, 1 Fe at 2.74", "distance_beyond_the_edge's_row_A": -3.55, "height_over_the_edge's_row_A": 2.4, "most_displaced_atom_of_the_slab": "Fe, by 0.07 Å", "adatom's_Bader_charge_e": 0.25, "adatom's_Hirshfeld_moment_muB_along_the_top_layer's": -0.08, "change_in_the_work_function_eV": -0.22, "adatom's_rough_share_of_the_motion_along_the_path": 0.99, "atoms_around_the_adatom_A": "In 0.00 0.00 0.00; Fe -0.36 0.64 -2.58; Fe 0.51 -1.66 -2.12; Fe -1.96 -1.63 -2.04; Fe 2.11 0.64 -2.47; Fe -2.82 0.66 -2.50; Fe 2.98 -1.66 -2.06"}, "site at the brink": {"energy_over_the_terrace_site_eV": 0.092, "nearest_neighbours_A": "1 Fe at 2.70, 1 Fe at 2.76, 1 Fe at 2.99", "distance_beyond_the_edge's_row_A": -1.82, "height_over_the_edge's_row_A": 2.38, "most_displaced_atom_of_the_slab": "Fe, by 0.06 Å", "adatom's_Bader_charge_e": 0.23, "adatom's_Hirshfeld_moment_muB_along_the_top_layer's": -0.05, "change_in_the_work_function_eV": -0.19, "atoms_around_the_adatom_A": "In 0.00 0.00 0.00; Fe 1.17 0.04 -2.43; Fe -1.32 0.05 -2.42; Fe -0.38 -2.20 -1.98; Fe 2.07 -2.20 -1.98; Fe 0.30 2.34 -2.77; Fe -2.86 -2.21 -1.98"}, "saddle of the descent by a hop": {"energy_over_the_terrace_site_eV": 0.575, "nearest_neighbours_A": "1 Fe at 2.61, 1 Fe at 2.91", "distance_beyond_the_edge's_row_A": 1.09, "height_over_the_edge's_row_A": 2.09, "most_displaced_atom_of_the_slab": "Fe, by 0.14 Å", "adatom's_Bader_charge_e": 0.27, "adatom's_Hirshfeld_moment_muB_along_the_top_layer's": -0.05, "change_in_the_work_function_eV": -0.25, "adatom's_rough_share_of_the_motion_along_the_path": 0.99, "atoms_around_the_adatom_A": "In 0.00 0.00 0.00; Fe -0.76 0.73 -2.38; Fe 1.69 0.68 -2.26; Fe -3.21 0.66 -2.22; Fe 0.80 2.98 -2.61; Fe 0.71 -0.86 -3.92"}, "saddle of the descent by exchange": {"energy_over_the_terrace_site_eV": 0.515, "nearest_neighbours_A": "2 Fe at 2.71, 1 Fe at 2.74, 1 Fe at 2.99, 1 Fe at 3.25", "distance_beyond_the_edge's_row_A": -0.89, "height_over_the_edge's_row_A": 1.92, "most_displaced_atom_of_the_slab": "Fe, by 1.03 Å, with its neighbours 1 Fe at 2.33, 1 Fe at 2.41, 1 Fe at 2.54, 1 Fe at 2.61, 1 In at 2.71 Å", "adatom's_Bader_charge_e": 0.11, "adatom's_Hirshfeld_moment_muB_along_the_top_layer's": -0.04, "change_in_the_work_function_eV": -0.14, "adatom's_rough_share_of_the_motion_along_the_path": 0.22, "atoms_around_the_adatom_A": "In 0.00 0.00 0.00; Fe -1.21 1.07 -2.18; Fe -0.14 -2.23 -1.53; Fe 1.31 1.12 -2.13; Fe 2.16 -1.18 -1.69; Fe -2.52 -1.17 -1.70; Fe 0.40 -0.49 -3.79"}, "site at the step's foot": {"energy_over_the_terrace_site_eV": -0.323, "nearest_neighbours_A": "1 Fe at 2.71, 1 Fe at 2.76, 1 Fe at 2.79, 1 Fe at 2.92, 1 Fe at 3.00, 1 Fe at 3.16", "distance_beyond_the_edge's_row_A": 2.54, "height_over_the_edge's_row_A": 0.35, "most_displaced_atom_of_the_slab": "Fe, by 0.10 Å", "adatom's_Bader_charge_e": 0.15, "adatom's_Hirshfeld_moment_muB_along_the_top_layer's": -0.1, "change_in_the_work_function_eV": -0.01, "atoms_around_the_adatom_A": "In 0.00 0.00 0.00; Fe -0.92 -1.43 -2.11; Fe -0.79 2.52 -0.80; Fe 0.70 0.90 -2.54; Fe 1.55 -1.38 -2.06; Fe 1.64 2.38 -0.81; Fe -1.78 0.88 -2.45; Fe -0.08 -3.68 -1.62; Fe 3.16 0.89 -2.50; Fe -3.27 2.41 -0.82; Fe -3.39 -1.37 -2.03"}, "saddle along the step's foot": {"energy_over_the_terrace_site_eV": -0.225, "nearest_neighbours_A": "1 Fe at 2.65, 1 Fe at 2.72, 1 Fe at 2.82", "distance_beyond_the_edge's_row_A": 2.57, "height_over_the_edge's_row_A": 0.42, "most_displaced_atom_of_the_slab": "Fe, by 0.13 Å", "adatom's_Bader_charge_e": 0.18, "adatom's_Hirshfeld_moment_muB_along_the_top_layer's": -0.1, "change_in_the_work_function_eV": -0.01, "adatom's_rough_share_of_the_motion_along_the_path": 0.97, "atoms_around_the_adatom_A": "In 0.00 0.00 0.00; Fe 0.22 -1.41 -2.23; Fe 0.34 2.54 -0.89; Fe -0.68 0.91 -2.58; Fe 1.80 0.91 -2.54; Fe -2.10 2.41 -0.86; Fe -2.23 -1.34 -2.09; Fe 2.68 -1.36 -2.09; Fe 2.80 2.43 -0.86; Fe 1.06 -3.66 -1.69; Fe -3.14 0.92 -2.58"}}, "clean_surface": {"work_function_eV": {"RPBE": 4.31, "r²SCAN+rVV10": 4.61}, "largest_Hirshfeld_moment_of_an_atom_muB": {"RPBE": 3.01, "r²SCAN+rVV10": 3.13}}, "free_atom": {"moment_muB": {"RPBE": 1.0, "r²SCAN+rVV10": 1.0}}, "run_times": ["r²SCAN+rVV10 relaxation of a bulk metal in the DFT code (1 atoms): 10 s on 8 vCPUs (AMD EPYC).", "r²SCAN+rVV10 relaxation of a clean slab (80 atoms): 50 s on one H100.", "RPBE relaxation of a bulk metal in the DFT code (1 atoms): 7 s on 8 vCPUs (AMD EPYC).", "RPBE relaxation of a clean slab, 2 runs (80 atoms): 13 to 34 s each on one H100.", "search for sites and paths on the learned potential PET-OMat-S v1.0.0 (81 atoms): 247 s on 8 vCPUs (Intel Xeon).", "RPBE single points that steer the search in the DFT code, 14 runs (81 atoms): 10 to 22 s each on one H100.", "search for sites and paths on the learned potential PET-OMat-S v1.0.0, corrected to the DFT points so far, 6 runs (81 atoms): 258 to 713 s each on 8 vCPUs (AMD EPYC, Intel Xeon).", "RPBE points that settle a minimum, and its search for lower states, in the DFT code, 3 runs (81 atoms): 29 to 43 s each on one H100.", "RPBE points that settle a saddle, and its search for lower states, in the DFT code, 5 runs (81 atoms): 34 to 146 s each on one H100.", "RPBE single point of a clean slab, with the search for lower states, in the DFT code (80 atoms): 22 s on one H100.", "RPBE states of a free atom in the DFT code (1 atoms): 86 s on 8 vCPUs (AMD EPYC).", "RPBE single points for the adatom's vibrations in the DFT code, 6 runs (81 atoms): 30 to 54 s each on one H100.", "r²SCAN+rVV10 single point of a clean slab, with the search for lower states, in the DFT code (80 atoms): 30 s on one H100.", "r²SCAN+rVV10 states of a free atom in the DFT code (1 atoms): 201 s on 8 vCPUs (AMD EPYC).", "r²SCAN+rVV10 points that settle a minimum, and its search for lower states, in the DFT code, 3 runs (81 atoms): 44 to 87 s each on one H100.", "r²SCAN+rVV10 points that settle a saddle, and its search for lower states, in the DFT code, 6 runs (81 atoms): 60 to 89 s each on one H100.", "r²SCAN+rVV10 single points that steer the search in the DFT code, 4 runs (81 atoms): 12 to 23 s each on one H100."]}